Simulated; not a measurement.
{"formula": "SmCo2Ge2", "space_group": "I4/mmm", "property": "magnetic moments under pressure", "method": {"name": "r²SCAN, from cells of slightly less and more volume with the shape and atoms relaxed, at 0 K", "program": "our DFT code", "known_error": "In our tests of r²SCAN on three strongly magnetic metals, the net moment's fall with pressure was within 12% of the measured one in two of them, but three times too small in YFe₂, and in 29 crystals whose d ln m/d ln V was 1 or more, another meta-GGA found no magnetic order in half, and typically differed by a factor of two in the rest; none of those tests used our PAW files with 4f in the core."}, "notes": ["The remaining notes are on the crystal's structure and ground state.", "Sm is calculated as trivalent, with its 4f electrons held in the core, so their moment and levels are left out. Its PAW file is pslibrary's, regenerated with an added f projector that was set by agreement with VASP.", "r²SCAN can give a metal moments that are too large, or that the real one lacks, and can choose the wrong order."], "caution": "The crystal's structure or ground state is in some doubt; see the notes after the results.", "structure": {"cell": {"a": 4.052, "c": 9.904}, "sites": [["Sm", "2a", 0, 0, 0], ["Co", "4d", 0, 0.5, 0.25], ["Ge", "4e", 0, 0, 0.3674]], "relaxed_in": "r²SCAN", "starting_structure": "a calculated one from the Materials Project"}, "values": {"log_moment_slope_with_log_volume": 2.9, "hydrostatic_bulk_modulus_GPa": 117}, "ground_state": {"method": "r²SCAN", "program": "our DFT code", "energy_above_hull_meV_per_atom": 0, "magnetic_order_without_4f_moments": "antiferromagnetic"}, "notes_on_the_results": {"notes": ["With 2% less and more volume (steps of 0.02 in ln V), and the shape and atoms relaxed, in the same magnetic order, the pressure changes by +2.46 and −2.23 GPa, which is a bulk modulus of 117 GPa. Each 1% of volume changes a by 0.35% and c by 0.31%.", "The integral of the spin density's size, which is 0.48 μB per atom, changes by −5.97% when squeezed and by +5.64% when stretched, so d ln m/d ln V is 2.90.", "The remaining notes are on the crystal's structure and ground state.", "In its magnetic order, a distortion strains the crystal by up to 1.1%, which is averaged out in the structure that is given."]}, "run_times": {"this_property": ["Our DFT code, r²SCAN relaxation in a fixed cell, 6 runs (10 atoms, 560 k-points, spin-polarised): from 23 s (2 steps) to 2.9 min (3 steps) on 16 vCPUs (AMD EPYC), summing to 5.6 min."]}}